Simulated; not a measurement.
{"formula": "Ag2HgGeTe2S2", "space_group": "C2", "property": "point defect", "of": {"defect": "Ni on Ge's site"}, "method": {"name": "DD-RSH-CAM supercell at one k-point, with the atoms held where r²SCAN+rVV10 left them after a search in PBEsol, and corrected for its size", "program": "VASP 6.6.1, with our DFT code for the band gap and the permittivities, and pydefect 0.10.1 for the correction", "known_error": "Only four levels of V to Ni in semiconductors were checked, which were 0.5 eV from measured ones on average and up to 1.2."}, "notes": ["Those differ slightly, which adds to the error of any difference between the runs, and can by itself fail a check.", "Where Ni has a partly filled d or f shell, its levels are less sure, since its structures and spins come from semilocal functionals, and a hybrid too can misplace such a shell.", "Only the nearest neighbours are listed, so longer bonds may be left out.", "The remaining notes are on the crystal's structure and ground state.", "r²SCAN+rVV10 puts Cu's and Ag's filled d levels too high, so such a compound's gap is typically 0.6 to 1.1 eV too narrow, and can close.", "With spin–orbit coupling a gap in r²SCAN+rVV10 is usually too narrow, so it needn't be nearer the real one than the gap without."], "caution": "Some of these results are doubtful; see the notes after them.", "values": {"host_band_gap_eV": 1.01, "stable_charges": [0, -1, -2], "transition_levels": [{"charges": "0/-1", "above_valence_band_eV": 0.2, "below_conduction_band_eV": 0.8}, {"charges": "-1/-2", "above_valence_band_eV": 0.34, "below_conduction_band_eV": 0.67}]}, "structure": {"cell": {"a": 13.286, "b": 5.929, "c": 5.912, "beta": 114.69}, "sites": [["Ag", "4c", 0.245, 0, 0.3191], ["Hg", "2a", 0, 0.4226, 0], ["Ge", "2b", 0, 0.9197, 0.5], ["Te", "4c", 0.139, 0.1829, 0.8427], ["S", "4c", 0.1063, 0.7268, 0.3582]], "relaxed_in": "r²SCAN+rVV10", "starting_structure": "a calculated one from the Open Quantum Materials Database"}, "ground_state": {"method": "r²SCAN+rVV10", "program": "our DFT code", "energy_above_hull_meV_per_atom": 47, "magnetic_order": "none"}, "notes_on_the_results": {"notes": ["Charges from +2 to −4 were calculated, in a supercell of 48 atoms whose images lie 11.2 Å apart. There, at one mean-value k-point, away from Γ, VASP relaxed 35 defect structures with PBEsol, and then, with r²SCAN+rVV10, the best at each charge that the defect held. A relaxation stops, often at its first step in the second functional, once it is predicted to gain under 4 meV more in the first or 8 meV in the second, and that gain is counted. One that runs out of steps may have up to 50 meV left. The size correction (after Kumagai and Oba) uses a static permittivity of 12.4 to 16.5 by axis, from our DFT code's perturbation theory with r²SCAN. That functional gives this crystal a direct gap of only 0.45 eV, so the permittivity is a rough one, from a coarse k-mesh that avoids the points of high symmetry.", "VASP then ran DD-RSH-CAM on six of the defect's structures and on the perfect cell, with the atoms held. Those are the states that were stable in r²SCAN or might become so, with any other spin that lay lowest in PBEsol but that neither of the two could hold, and the hybrid hasn't tested any other charge. The valence-band top is the perfect cell's highest level, moved by r²SCAN's step from its k-point to the true top, and the gap of 1.0 eV is DD-RSH-CAM's by our DFT code. These values leave out spin–orbit coupling, which narrows the ground state's gap by 0.11 eV. DD-RSH-CAM's share of exact exchange falls from 100% at short range to 10% at long range, which is the inverse of the crystal's electronic permittivity, and is half way between at 0.4 Å.", "As the Fermi level rises through the gap, the defect's charge goes from 0 to −1, then −2. (0/−1) lies 0.20 eV above the valence-band top and 0.80 eV below the conduction-band bottom. (−1/−2) lies 0.34 eV above the valence-band top and 0.67 eV below the conduction-band bottom. No positive state was found to be stable in the gap (though the crossing (+1/0) lies only 0.02 eV inside the valence band).", "Counting from the valence-band top, the study from r²SCAN+rVV10's energies, in HSE06's gap of 0.9 eV, has (+2/0) at 0.19 eV; (0/−1) at 0.53 eV; (−1/−2) at 0.86 eV. That puts (+2/0) 0.67 eV, (0/−1) 0.33 eV and (−1/−2) 0.00 eV below HSE06's conduction-band bottom. Not all of that study's levels are settled.", "At a charge of −2, with two unpaired electrons and 93% of the atoms' spin on one Ni, it has 2 S at 2.18 Å and 2 Te at 2.58 Å, where Ge had 2 S at 2.24 Å and 2 Te at 2.61 Å, and lies 0.3 Å off the site. At a charge of −1, with three unpaired electrons and 66% of the atoms' spin on one Ni, it has 2 S at 2.17 Å and 2 Te at 2.55 Å, where Ge had 2 S at 2.24 Å and 2 Te at 2.61 Å. At a charge of 0, with two unpaired electrons and 60% of the atoms' spin on one Ni, it has 2 S at 2.14 Å and 2 Te at 2.54 Å, where Ge had 2 S at 2.24 Å and 2 Te at 2.61 Å.", "In DD-RSH-CAM some of the charge is in a band at a charge of −4, so that state is left out.", "At a charge of +1, DD-RSH-CAM leaves a force of 2.2 eV/Å, net of any in the perfect cell, on an atom of a localised state that misses being stable by 0.02 eV, so that state might gain up to some tenths of an eV by relaxing.", "In r²SCAN another spin lay about as low at a charge of −1. The hybrid may not have been run with that spin, so such a charge may be more stable than it seems here.", "The charge −1 is stable by only 0.07 eV, which is within this method's error, so it may not be stable at all."]}, "run_times": {"this_property": ["Our DFT code, r²SCAN DFPT permittivity and Born charges with their ground state (8 atoms, 200 k-points, further k-points of its own for the field's response): 2.1 min on 16 vCPUs (Intel Xeon).", "Our DFT code, RPA@r²SCAN dielectric matrix at one q-point with its ground state (8 atoms, 4 k-points, 883 empty bands, 150 eV screening cutoff): 19 s on 16 vCPUs (AMD EPYC).", "Our DFT code, DD-RSH-CAM single point (8 atoms, 75 k-points): 1.8 min on 16 vCPUs (Intel Xeon).", "Our DFT code, DD-RSH-CAM's screened stand-in single point with band energies (8 atoms, 75 k-points, bands at 3 k-points): 2.4 min on 16 vCPUs (Intel Xeon).", "Our DFT code, r²SCAN single point, 2 runs (8 atoms): 6 s (48 k-points) and 11 s (200 k-points) on 4 vCPUs.", "Our DFT code, r²SCAN single point with band energies, 4 runs (8 atoms): from 11 s (120 k-points, bands at 10 k-points) to 35 s (120 k-points, bands at 179 k-points) on 4 vCPUs (Intel Xeon), summing to 83 s.", "Our DFT code, HSE06 single point with band energies (8 atoms, 75 k-points, bands at 3 k-points): 81 s on 16 vCPUs (AMD EPYC).", "Our DFT code, HSE06 single point (8 atoms, 75 k-points): 70 s on 16 vCPUs (AMD EPYC).", "Our DFT code, r²SCAN DFPT permittivity and Born charges with their ground state (8 atoms, 42 k-points): 4.3 min on 4 vCPUs (Intel Xeon 6975P-C).", "Our DFT code, r²SCAN DFPT Γ-point phonons with their ground state (8 atoms, 42 k-points): 33 min on 4 vCPUs (Intel Xeon 6975P-C).", "pydefect, finite-size charge corrections, 43 runs: 2 to 4 s each on 4 vCPUs (AMD EPYC), summing to 1.9 min.", "Its runs, timed or not, include those on the perfect crystal, and the semilocal search for the defect's structures."]}}